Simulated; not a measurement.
{"conductor": "Mo (bcc)", "boundary": "Σ33 (225)[1-10] symmetric tilt boundary", "disorientation_deg": 59.0, "series": ["The resistance of grain boundaries in Mo (bcc): symmetric tilt about [1-10]", "The resistance of the Σ33 (225)[1-10] symmetric tilt boundary in cubic conductors"], "method": "Landauer transmission at zero bias between two semi-infinite perfect crystals, from plane-wave PAW DFT in our DFT code, in r²SCAN, PBEsol and LAK (the meta-GGA of Lebeda, Aschebrock and Kümmel), all on one structure. The junction's potential comes from a slab of 201 atoms, with about 15 Å or more of each crystal, k-points that span 38 Å or more, a Gaussian smearing of 0.1 eV and no search for lower electronic states. The program then solved that slab again with Fermi–Dirac occupations at 300 K, on k-points that it chose for an error of 1% in the resistance (126 inequivalent ones in r²SCAN, where the table of runs counts the first run's). Each crystal's potential comes from a bulk run of its own. The plane waves fade out smoothly around 450 eV in r²SCAN, 300 eV in PBEsol and 570 eV in LAK. The conductance per area, G, is averaged over the electrons' energies at 300 K, with the atoms at rest, and is summed over 333 inequivalent k-points in r²SCAN, which the program refined. With G₁ and G₂ the perfect crystals' ballistic conductances, the specific resistance is 1/G − (1/G₁ + 1/G₂)/2, a formula that takes the arriving electrons' directions to be randomised. 1 fΩ m² is 10⁻¹⁵ Ω m².", "structure_found_by": "The clean boundary is flat, ordered and at 0 K. 922 trials on interatomic potentials, ranked by the learned potential PET-MAD, proposed its forms. r²SCAN relaxed the best in a periodic bicrystal, whose boundaries are about 13 Å apart, and this is the lowest that ended soundly, or the simplest that ties with it. It was then set between two perfect crystals at r²SCAN's lattice, which were held at the offset of that bicrystal's grains, and r²SCAN relaxed the 25 Å between them again, in a slab with about 7 Å or more of each.", "tests": "On 15 ordered grain boundaries in 11 conductors, 25 Å of each crystal in the slab changed the resistance by at most 0.5%. Relaxing a region about 10 Å thicker around each of those boundaries changed its resistance by at most 2%. As a second code, SIESTA with TBtrans repeated 200 of our smaller ordered boundaries in PBEsol, on the same structures and by the same formula. Of those, 95 had a guest, and 183 were drawn at random. It gave no result on 2 more. Our DFT code's whole resistance differed from SIESTA's by a median 1.3%, and by at most 20%.", "lab_check": "This method missed its lab check. As a share of what measured polycrystals show for each boundary crossed, which is itself uncertain by up to twofold, the median resistance of clean coincidence boundaries was about 90% in Al, 20% in Cu and 20% in Ni. Against less certain measurements it was about 50% in Au and 80% in Mo. Aluminium's coherent twin resisted 9 times as much as in its one measurement, in each of two programs. Earlier studies by this method missed too, as real boundaries in bulk metals resisted more than the calculated ones.", "doubts": ["Some of these results are doubtful; see the notes after them."], "results": {"r²SCAN": {"specific_resistance_fOhm_m2": 0.744, "conductance_per_fOhm_m2": 0.6376, "perfect_crystal's_ballistic_conductance_per_fOhm_m2": 1.21, "percent_of_channels_reflected": 47.4, "program's_estimate_of_the_k_sum's_error_in_the_conductance_percent": 0.9}, "PBEsol": {"specific_resistance_fOhm_m2": 0.716, "conductance_per_fOhm_m2": 0.6602, "perfect_crystal's_ballistic_conductance_per_fOhm_m2": 1.25, "percent_of_channels_reflected": 47.2, "program's_estimate_of_the_k_sum's_error_in_the_conductance_percent": 0.8}, "LAK": {"specific_resistance_fOhm_m2": 0.776, "conductance_per_fOhm_m2": 0.612, "perfect_crystal's_ballistic_conductance_per_fOhm_m2": 1.17, "percent_of_channels_reflected": 47.5, "program's_estimate_of_the_k_sum's_error_in_the_conductance_percent": 0.9}}, "range_across_methods_as_percent_of_their_mean": 8.2, "resistivity_that_one_such_boundary_across_a_line_every_10_nm_would_add_uOhm_cm": {"r²SCAN": 7.44, "PBEsol": 7.16, "LAK": 7.76}, "copper_calculated_likewise": {"boundary": "Σ5 (210)[001] symmetric tilt boundary", "specific_resistance_fOhm_m2": {"r²SCAN": 0.142, "PBEsol": 0.14, "LAK": 0.146}, "this_boundary's_over_that": {"r²SCAN": 5.2, "PBEsol": 5.1, "LAK": 5.3}}, "the_boundary": {"about": "In r²SCAN, for the clean boundary in the periodic bicrystal. A bond joins atoms within 3.8 Å. An atom is disturbed if its neighbours lie, as a root mean square, over a tenth of the shortest bond from their places in either grain.", "lattice_constants_A": [3.151, 3.151, 3.151], "energy_J_m2": 1.783, "excess_volume_A3_per_A2": 0.23, "repeat's_area_A2": 57.0, "the_boundary's_plane_is": "no mirror or glide plane", "disturbed_atoms_per_nm2": 26.3, "net_bonds_missing_per_nm2": 8.8, "shortest_distances_A": {"bicrystal": {"Mo–Mo": 2.46}, "bulk": {"Mo–Mo": 2.73}}}, "its_electrons": {"method": "r²SCAN", "percent_reflected_at_0.15_eV_below_the_Fermi_level_at_it_and_0.15_eV_above": [46, 47, 48], "least_and_most_Bader_charge_e": {"between_the_crystals": {"Mo": [-0.19, 0.23]}, "in_the_lower_crystal": {"Mo": 0.01}}}, "structure": {"repeat_in_the_plane_A": [[4.4559, 0.0, 0.0], [-2.2279, 12.7985, 0.0]], "lower_crystal": {"fills_the_heights_below_A": 0.586, "vectors_A": [[-4.4559, 0.0, 0.0], [-2.2279, -12.7985, 0.0], [0.0, -2.7148, 0.2742]], "atoms_A": [["Mo", -1.114, 7.765, 6.482]]}, "atoms_between_A": [["Mo", 1.114, 0.785, 0.725], ["Mo", -1.114, 10.865, 0.99], ["Mo", -1.114, 8.154, 1.263], ["Mo", 3.342, 5.439, 1.539], ["Mo", 3.342, 2.717, 1.818], ["Mo", 3.342, -0.005, 2.099], ["Mo", 1.114, 10.082, 2.373], ["Mo", 1.114, 7.376, 2.638], ["Mo", 1.114, 4.661, 2.905], ["Mo", 1.114, 1.937, 3.181], ["Mo", -1.114, 12.013, 3.472], ["Mo", -1.114, 9.311, 3.748], ["Mo", -1.114, 6.608, 4.004], ["Mo", 3.342, 3.888, 4.269], ["Mo", 3.342, 1.152, 4.557], ["Mo", 1.114, 11.23, 4.857], ["Mo", 1.114, 8.533, 5.131], ["Mo", 1.114, 5.841, 5.378], ["Mo", 1.114, 3.114, 5.629], ["Mo", 1.114, 0.368, 5.918], ["Mo", -1.114, 10.445, 6.239], ["Mo", -1.114, 7.773, 6.51], ["Mo", 3.342, 5.079, 6.731], ["Mo", 3.342, 2.323, 6.988], ["Mo", 1.114, 12.36, 7.306], ["Mo", 1.114, 9.678, 7.652], ["Mo", 1.114, 7.019, 7.889], ["Mo", 1.114, 4.306, 8.074], ["Mo", 1.114, 1.541, 8.328], ["Mo", -1.114, 11.576, 8.7], ["Mo", -1.114, 8.942, 9.06], ["Mo", 3.342, 6.257, 9.239], ["Mo", 3.342, 3.539, 9.383], ["Mo", 3.342, 0.729, 9.662], ["Mo", 1.114, 10.815, 10.274], ["Mo", 1.114, 8.174, 10.471], ["Mo", 1.114, 5.452, 10.572], ["Mo", 1.114, 2.714, 10.69], ["Mo", -1.114, 12.682, 10.979], ["Mo", -1.114, 10.097, 11.702], ["Mo", -1.114, 7.369, 11.794], ["Mo", 3.342, 4.631, 11.844], ["Mo", 3.342, 1.881, 11.903], ["Mo", 1.114, 0.982, 13.176], ["Mo", 1.114, 3.753, 13.179], ["Mo", 1.114, 6.483, 13.181], ["Mo", 1.114, 9.28, 13.192], ["Mo", 1.114, 11.917, 13.251], ["Mo", 3.342, 1.881, 14.45], ["Mo", 3.342, 4.624, 14.519], ["Mo", -1.114, 7.353, 14.572], ["Mo", -1.114, 10.078, 14.68], ["Mo", -1.114, 12.671, 15.375], ["Mo", 1.114, 2.703, 15.669], ["Mo", 1.114, 5.437, 15.793], ["Mo", 1.114, 8.153, 15.899], ["Mo", 1.114, 10.796, 16.106], ["Mo", 3.342, 0.712, 16.688], ["Mo", 3.342, 3.52, 16.98], ["Mo", 3.342, 6.238, 17.127], ["Mo", -1.114, 8.92, 17.31], ["Mo", -1.114, 11.557, 17.658], ["Mo", 1.114, 1.521, 18.028], ["Mo", 1.114, 4.287, 18.289], ["Mo", 1.114, 6.999, 18.477], ["Mo", 1.114, 9.66, 18.714], ["Mo", 1.114, 12.343, 19.054], ["Mo", 3.342, 2.303, 19.372], ["Mo", 3.342, 5.06, 19.633], ["Mo", -1.114, 7.755, 19.855], ["Mo", -1.114, 10.428, 20.124], ["Mo", 1.114, 0.35, 20.441], ["Mo", 1.114, 3.095, 20.732], ["Mo", 1.114, 5.822, 20.986], ["Mo", 1.114, 8.515, 21.234], ["Mo", 1.114, 11.214, 21.506], ["Mo", 3.342, 1.135, 21.805], ["Mo", 3.342, 3.87, 22.093], ["Mo", -1.114, 6.59, 22.36], ["Mo", -1.114, 9.295, 22.616], ["Mo", -1.114, 11.996, 22.891], ["Mo", 1.114, 1.919, 23.181], ["Mo", 1.114, 4.643, 23.458], ["Mo", 1.114, 7.359, 23.725], ["Mo", 1.114, 10.066, 23.991], ["Mo", 3.342, -0.022, 24.264], ["Mo", 3.342, 2.7, 24.544], ["Mo", 3.342, 5.423, 24.824], ["Mo", -1.114, 8.138, 25.1], ["Mo", -1.114, 10.849, 25.373], ["Mo", 1.114, 0.768, 25.637]], "upper_crystal": {"fills_the_heights_above_A": 25.777, "vectors_A": [[4.4559, 0.0, 0.0], [2.2279, 12.7985, 0.0], [0.0, 2.7148, 0.2742]], "atoms_A": [["Mo", 3.342, 5.034, 19.606]]}}, "notes_on_the_results": {"doubts": ["In r²SCAN: the program didn't reach its target for the k-points.", "In the transmission's longer slab r²SCAN leaves a force of 0.11 eV/Å on a relaxed atom."]}, "run_times": ["r²SCAN relaxation between two leads, in our DFT code (143 atoms): 22 s on one H200.", "r²SCAN transmission in our DFT code (201 atoms): 591 s on one H200.", "PBEsol transmission in our DFT code (201 atoms): 629 s on one H200.", "LAK transmission in our DFT code (201 atoms): 4,161 s on one H200."]}